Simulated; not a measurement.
{"step": "CHC* → C2* + H*", "face": "Mo(111)", "about": "Part of a network of reactions for the thermal atomic layer deposition of Mo on itself. The slab was cut from the crystal at rev-vdW-DF2's lattice (a = 3.149 Å), and is 9.7 Å thick, with its lowest 50% of atoms held. In rev-vdW-DF2 its surface energy is 8% above that of the lowest face that was tried, (110). In rev-vdW-DF2's tests of this slab with Cl, CO and an adatom, a finer k-mesh than the energies' moved an energy of adsorption by up to 0.03 eV (1.5%), a wider cell (where the site was the same) by 0.010 eV (0.6%), and more held layers by 0.06 eV (3.7%), where the percentages are of those energies' mean size.", "method": "Plane-wave PAW DFT in our DFT code. rev-vdW-DF2 made the structures and vibrations, from starts that learned potentials proposed, and r²SCAN+rVV10, optB88-vdW and RPBE are single points on those structures. optB88-vdW is close kin to rev-vdW-DF2, so their agreement shows little, and RPBE has no dispersion, so it binds large fragments too weakly. A star marks what is adsorbed. Each fragment is alone in its cell on a clean face, where a film that grows is crowded and rough. Energies are electronic, with no zero-point energy unless they say so. The slab is Mo84, with its lowest 42 atoms held, in a cell of 1.20 nm² by 25 Å, with a dipole correction. Its k-mesh is 2×2 shifted for structures and 3×3 shifted for energies, which are extrapolated from a Gaussian smearing of 0.2 eV. Each energy had a search for lower electronic states. rev-vdW-DF2's also tested for a magnet, and the other methods have spin only where it found one. Wavenumbers are with the slab held still, so by the reduced mass the stretch of a bond to one of its atoms is too low, by up to about half where that atom is much the lighter. Reactants and products are each at their lowest found, and apart, from runs that aren't among those timed here. Atoms count as bonded within 1.22 times the sum of their covalent radii plus 0.1 Å, and hollows of different stacking aren't told apart.", "search": "The learned potential PET-MAD began 18 scans and 40 guesses with the bonds half made, and refined the lowest, which it also tried at 24 other places. Another learned potential climbed from 32 copies of the lowest tops. DFT tried 2 of the lowest paths, and a lower one may exist. Moves between sites and conformers are taken to be faster than the step. One calculator jumped between all these structures, which is the likely cause of any warning on its trajectory's energy.", "known_errors": ["Against 15 barriers of small molecules on Ru, Rh, Ir and NiAl, derived from measurements (three are those of functionals that match molecular beams, one of them RPBE), the mean absolute error was 0.41 eV (46% of the mean size) in rev-vdW-DF2, 0.50 (55%) in r²SCAN+rVV10, 0.35 (39%) in optB88-vdW and 0.16 (18%) in RPBE. On average rev-vdW-DF2 put the 7 from the gas 0.56 eV (77%) too low, the 5 splittings on the surface 0.29 eV (31%) too low and the 3 recombinations 0.28 eV (22%) too high. In rev-vdW-DF2, 29 differences between them of over 0.2 eV (0.87 on average) were 58% off, and 86% had the right sign. So rev-vdW-DF2 missed our pass mark (0.2 eV and 25%, with differences under 50% off and 85% right in sign). RPBE met it. Trends between faces are barely tested. No measured case had a halogen, a precursor or a large ligand, or was on Mo or a silicide.", "A random 162 steps were searched again on PET-MAD alone, about three times as hard and from another seed. In rev-vdW-DF2 its top was over 0.1 eV lower (about 14% of a typical barrier) in 24, and that much higher in 11. Only 10 of the lower ones were converged saddles that lead to the products, and those were at most 0.5 eV lower.", "As a test of the program alone, VASP made r²SCAN+rVV10 single points on the same structures for 1099 steps of smaller fragments without spin. Its barriers differed from our DFT code's by a mean 0.004 eV (0.6% of their mean size), and by at most 0.03."], "outcome": "The top is a saddle that was converged on DFT's forces, with a negative curvature along its mode. DFT relaxations from its two sides gave the structures before and after it. Those could stop at 0.05 eV/Å, so either may be a shelf and no true minimum.", "top_above_the_reactants_eV": {"rev-vdW-DF2": 0.45, "r²SCAN+rVV10": 0.44, "optB88-vdW": 0.48, "RPBE": 0.45, "range": "0.04 eV, 9% of their mean size (0.04 eV without RPBE)"}, "reaction_energy_eV": {"rev-vdW-DF2": -0.3, "r²SCAN+rVV10": -0.37, "optB88-vdW": -0.32, "RPBE": -0.32, "range": "0.07 eV, 21% of their mean size (0.07 eV without RPBE)", "signs": "agree"}, "rates": {"about": "By transition-state theory, at kT/h over the highest in free energy of the top and the two sides, with no tunnelling, diffusion or count of equivalent paths. Where two fragments meet, a constant is per site, and is to be multiplied by both coverages. The adsorbate's atoms vibrate harmonically on a rigid slab, with imaginary modes and those under 50 cm⁻¹ raised to that, which understates the entropy of what is loosely bound.", "°C": [200, 300, 400], "forward": {"rev-vdW-DF2_zero_point_change_to_the_top_eV": -0.11, "rev-vdW-DF2_prefactor_over_the_top_at_300_°C_per_s": "1.0e+13", "log10_rate_constant_per_s": {"rev-vdW-DF2": [9.4, 10.1, 10.6], "r²SCAN+rVV10": [9.4, 10.1, 10.6], "optB88-vdW": [9.1, 9.8, 10.3], "RPBE": [9.3, 10.0, 10.5], "range": [0.3, 0.3, 0.3], "range_without_RPBE": [0.3, 0.3, 0.3]}}, "backward": {"rev-vdW-DF2_zero_point_change_to_the_top_eV": -0.02, "rev-vdW-DF2_prefactor_over_the_top_at_300_°C_per_s": "6.1e+12", "log10_rate_constant_per_s": {"rev-vdW-DF2": [5.0, 6.4, 7.3], "r²SCAN+rVV10": [4.3, 5.8, 6.8], "optB88-vdW": [4.4, 5.9, 7.0], "RPBE": [4.7, 6.1, 7.1], "range": [0.7, 0.6, 0.5], "range_without_RPBE": [0.7, 0.6, 0.5]}}}, "in_rev-vdW-DF2": {"apart": {"CHC*": "C to 4 Mo (×2)", "C2*": "C to 4 Mo (×2)", "H*": "H to 2 Mo"}, "along_the_path": {"before": {"eV_against_the_top_on_the_structures_mesh": -0.45, "parting_C2–H3_Å": 1.14, "bonded": "C to 4 Mo (×2)"}, "top": {"eV_against_the_top_on_the_structures_mesh": 0.0, "parting_C2–H3_Å": 1.5, "bonded": "C to 4 Mo (×2); H to 1 Mo"}, "after": {"eV_against_the_top_on_the_structures_mesh": -0.78, "parting_C2–H3_Å": 2.7, "bonded": "C to 4 Mo (×2); H to 2 Mo"}}, "at_the_top": {"bonds_to_the_slab_Å": {"C1–Mo(s)": [2.15, 2.21, 2.23, 2.23], "C2–Mo(s)": [2.19, 2.22, 2.31, 2.34], "H3–Mo(s)": [1.82]}, "own_bonds_Å": {"C1–C2": 1.42}, "bader_charge_e": -1.73, "bader_charges_e": {"C1": -0.86, "C2": -0.71, "H3": -0.16}, "work_function_eV": {"clean": 4.27, "with_it": 4.35}, "d_band_centre_of_the_bonded_atoms_when_clean_eV": -0.16, "largest_move_of_a_slab_atom_Å": 0.14, "wavenumbers_cm-1": "1012i 287 414 425 447 500 680 1129 1555", "structure_Å": "C1 0.00 0.00 0.49; C2 -1.27 -0.63 0.55; H3 -0.85 -1.95 1.14; Mo(s) -0.55 -0.73 -1.54; Mo(s) 1.20 1.36 -0.67; Mo(s) -1.41 1.65 0.05; Mo(s) 1.86 -1.15 0.03; Mo(s) -3.18 -0.17 -0.66; Mo(s) -2.17 -2.56 0.05"}}, "run_times": ["a search for a fragment's poses with the learned potential PET-MAD (87 atoms): 126 s on 16 vCPUs (AMD EPYC).", "a search for a step's saddles with the learned potential PET-MAD (87 atoms): 558 s on 16 vCPUs (AMD EPYC).", "rev-vdW-DF2 search for a saddle and its ends in our DFT code, with the learned potential PET-MAD choosing the steps (87 atoms): 1,113 s on 16 vCPUs (Intel Xeon).", "rev-vdW-DF2 relaxation of a slab in our DFT code (84 atoms): 71 s on 16 vCPUs (Intel Xeon).", "rev-vdW-DF2 single point on a slab in our DFT code, with a search for lower electronic states, 3 runs (84 to 87 atoms): 55 to 929 s each on 16 vCPUs (AMD EPYC, Intel Xeon).", "r²SCAN+rVV10 single point on a slab in our DFT code, with a search for lower electronic states, 2 runs (84 to 87 atoms): 183 to 217 s each on 16 vCPUs (AMD EPYC).", "optB88-vdW single point on a slab in our DFT code, with a search for lower electronic states, 2 runs (84 to 87 atoms): 81 to 93 s each on 16 vCPUs (AMD EPYC, Intel Xeon).", "RPBE single point on a slab in our DFT code, with a search for lower electronic states, 2 runs (84 to 87 atoms): 82 to 168 s each on 16 vCPUs (AMD EPYC, Intel Xeon).", "searches for saddles and their ends with a learned potential, and not DFT (87 atoms): 16 s on one shared H100.", "rev-vdW-DF2 force constants of an adsorbate by finite differences in our DFT code (87 atoms): 425 s on 16 vCPUs (AMD EPYC)."]}